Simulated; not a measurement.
{"subject": "Si₃Ge with Pb on 3.12% of the Ge sites (3.8×10²⁰ cm⁻³)", "series": ["Dopants on 3.12% of the Ge sites of Si₃Ge (3.8×10²⁰ cm⁻³)", "Pb on Ge in Si₃Ge"], "host": {"name": "Si₃Ge", "space_group": "P-4m2", "conventional_vectors_ang": {"a": [0.0, -3.886, 0.0], "b": [3.886, 0.0, 0.0], "c": [0.0, 0.0, 5.493]}, "about": "Its lattice was relaxed beforehand in our DFT code, with r²SCAN. It's an ordered model of an alloy whose real crystals are usually disordered.", "conduction_edge_at": "M", "valence_edge_at": "Γ"}, "cell": {"about": "One neutral dopant in a periodic cell with the undoped lattice, so the dopants form an ordered array, all of them substitutional, with no pairs, clusters or compensating defects. It doesn't show whether so much can be dissolved, or how much of it would be active in a real sample. In particular, one neutral dopant can't form a negative DX centre by taking another's electron.", "formula": "Ge31Si96Pb", "nearest_dopants_apart_ang": 15.5, "vectors_ang": [[7.771, 7.771, 10.985], [7.771, -7.771, -10.985], [-7.771, 7.771, -10.985]]}, "structure": {"method": "r²SCAN in VASP 6.6.1 (our patched build), on a k-mesh of 3×3×3, through Γ, with our own optimiser. PBEsol first relaxed 6 starts with no symmetry in a cell of 64 atoms: the dopant on its site, with its neighbours moved out or in, with a bond broken in either of two ways, and shaken. r²SCAN then relaxed the lowest few there, each with the symmetry that it nearly had, and the best once more with no symmetry and a bond stretched. The lowest, and up to three others that might be lower at this concentration, were then relaxed in this cell. A form with less symmetry is taken only if it's lower by about 0.03 eV. In r²SCAN, a dopant whose valence differs from the replaced atom's began with a moment, and unless one is given lost it, or was lower without it. A hybrid's own relaxation, which wasn't run, might trap a carrier that this leaves free.", "site": "Ge site, beside 4 Si", "point_group": "-42m", "keeps_the_site's_symmetry": true, "dopant's_move_ang": 0.0, "bonds_ang": ["Si 2.570", "Si 2.570", "Si 2.570", "Si 2.570"], "the_replaced_atom's_bonds_ang": ["Si 2.396", "Si 2.396", "Si 2.396", "Si 2.396"], "atoms_near_the_dopant_ang": ["Pb 0.000 0.000 0.000", "Si 0.000 2.084 1.505", "Si 2.084 0.000 -1.505", "Si -2.083 0.000 -1.505", "Si 0.000 -2.084 1.505", "Si 1.961 1.963 2.775", "Si 1.963 1.961 -2.775", "Si -1.963 -1.961 -2.775", "Si -1.961 -1.963 2.775", "Si -1.963 1.961 -2.775", "Si 1.961 -1.963 2.775", "Si 1.963 -1.961 -2.775", "Si -1.961 1.963 2.775", "Ge 0.000 3.927 0.001", "Ge 3.927 0.000 -0.001", "Ge 0.000 -3.927 0.001", "Ge -3.927 0.000 -0.001"]}, "lattice_strain": {"method": "r²SCAN in VASP 6.6.1 (our patched build): the doped cell's stress, less the undoped cell's and corrected for the plane waves' cutoff and the forces left on its atoms, over the host's stiffness. This is the strain that would free the cell, to first order, averaged over the dopant's orientations. It includes the free carriers' own effect. The bands below are at the undoped lattice, and the gap's further change is the undoped host's under this strain, in r²SCAN.", "known_error": "Against measured lattices, for 17 dopants in Si, Ge, diamond, GaAs, GaSb and two oxides, the median error in the strain over the dopants' density was 0.25 Å³, or 9%, with every sign right, which passed our check. In those oxides, Nb's in SrTiO₃ was 1% too large, and Sn's in In₂O₃ 37% too small. It has no layered host.", "mean_linear_strain_percent": 0.163, "by_axis_percent": {"across c": 0.16, "along c": 0.169}, "linear_strain_over_the_dopants'_density_ang3": 4.33, "gap's_further_change_eV": 0.009}, "bands": {"method": "Each method is a self-consistent run in VASP 6.6.1 (our patched build) on the structure above, with a Gaussian smearing of 0.08 eV and no spin–orbit coupling. Our own script unfolds its orbitals by projecting them on the host's Bloch states. A doped cell's band edge is where most of the weight of the host's edge state has gone, so the dopant's own states may lie in the gap beyond it. Where the dopant splits degenerate states, an edge or valley is the mean of those that fold onto one k-point of the cell. Changes are from the same cell with no dopant, and an edge's own shift is against the mean potential at the cores of the host's atoms beyond the dopant's neighbours. A share on an atom is that of the weight within all the atoms' spheres. Carriers count as free where over half of their orbital (or 35%, if that gives a whole number of them) lies on the host's few states nearest the edge, or nearly all on its nearest dozen, and the edge itself holds some. Two filled orbitals that share one such state evenly count as one. The plane waves reach 330 eV, with the PAW files Ge_GW, Pb_d_GW and Si_GW. HSE06 takes Pb_d for the dopant. The array folds host states near the conduction edge onto each other, and the dopant's self-consistent potential mixes them. The scattering potential is the root-mean-square matrix element between those that first become nearly level, about 0.21 eV from the edge and 0.57 Å⁻¹ apart, times the cell's volume. Where a second band is nearly level at the same wavevector, the mean includes the element with it too, which may be zero by symmetry. In the Born approximation the rate of scattering between them goes as its square. It isn't a mobility, and says nothing of scattering between other states. It's left out where the dopant mixes them strongly with further levels.", "known_error": "For 11 isovalent dopants in tetrahedral hosts and In₂O₃, HSE06's change of gap, with the lattice free, always had the measured sign, and a median error of 0.02 eV, or 18% (15 to 34% in the meta-GGAs). It missed our check on the differences between one host's dopants. In our tests on F in ZnO and Al in Si, a cutoff of 620 eV with finer grids moved the meta-GGAs' change of gap, Fermi level and mass by at most 1%. For Al in 54 atoms of Si, a finer k-mesh moved HSE06's by 3%, 1% and under 1%. The array's shape matters. For 147 dopants in two shapes of cell, scaled to one concentration, r²SCAN's change of gap differed by a median of 0.012 eV (28% of it), and for one in ten by over 0.04 eV, or more than its own size.", "HSE06, a screened hybrid": {"k_mesh": "2×2×2, shifted off Γ", "spin": "It was run without spin.", "outcome": "It gives no free carriers.", "undoped_gap_eV": 0.905, "gap_change_eV": -0.059, "conduction_edge": {"shift_eV": -0.024, "weight_kept_percent": 99, "on_the_dopant_percent": 2.1}, "valence_edge": {"shift_eV": 0.034, "weight_kept_percent": 97, "on_the_dopant_percent": 2.8}, "gap_between_the_cell's_filled_and_empty_bands_at_the_k_points_run_eV": 0.847, "next_valleys": [{"band": "conduction", "at": "0.33 of the way from Γ to Z", "from_the_edge_when_undoped_eV": 0.18, "change_eV": 0.023}], "conduction_band_at_the_level_that_one_electron_for_each_dopant_would_reach": {"slope_over_the_undoped_band's": 1.01, "at_each_pair_of_k_points": [1.01, 1.0], "with_only_the_seven_nearest_put_down_to_the_array": 1.01, "with_the_array's_own_slowing": 1.01, "weight_kept_percent": 99, "on_the_dopant_percent": 1.7, "mostly_in_its_shell": "s", "on_the_replaced_atom_when_undoped_percent": 1.3}, "scattering_potential_for_electrons_eV_ang3": 15.0}, "r²SCAN, a meta-GGA": {"k_mesh": "4×4×4, shifted off Γ", "spin": "It was run without spin.", "outcome": "It gives no free carriers.", "undoped_gap_eV": 0.553, "gap_change_eV": -0.056, "conduction_edge": {"shift_eV": -0.023, "weight_kept_percent": 99, "on_the_dopant_percent": 2.4}, "valence_edge": {"shift_eV": 0.033, "weight_kept_percent": 97, "on_the_dopant_percent": 2.7}, "gap_between_the_cell's_filled_and_empty_bands_at_the_k_points_run_eV": 0.498, "next_valleys": [{"band": "conduction", "at": "0.33 of the way from Γ to Z", "from_the_edge_when_undoped_eV": 0.189, "change_eV": 0.022}], "conduction_band_at_the_level_that_one_electron_for_each_dopant_would_reach": {"slope_over_the_undoped_band's": 1.01, "at_each_pair_of_k_points": [1.01, 1.0], "with_only_the_seven_nearest_put_down_to_the_array": 1.01, "with_the_array's_own_slowing": 1.01, "weight_kept_percent": 99, "on_the_dopant_percent": 1.9, "mostly_in_its_shell": "s", "on_the_replaced_atom_when_undoped_percent": 1.3}, "scattering_potential_for_electrons_eV_ang3": 17.0}, "TASK, a meta-GGA made for band gaps": {"k_mesh": "4×4×4, shifted off Γ", "spin": "It was run without spin.", "outcome": "It gives no free carriers.", "undoped_gap_eV": 0.757, "gap_change_eV": -0.065, "conduction_edge": {"shift_eV": -0.031, "weight_kept_percent": 99, "on_the_dopant_percent": 2.6}, "valence_edge": {"shift_eV": 0.034, "weight_kept_percent": 97, "on_the_dopant_percent": 2.6}, "gap_between_the_cell's_filled_and_empty_bands_at_the_k_points_run_eV": 0.691, "next_valleys": [{"band": "conduction", "at": "0.33 of the way from Γ to Z", "from_the_edge_when_undoped_eV": 0.254, "change_eV": 0.027}], "conduction_band_at_the_level_that_one_electron_for_each_dopant_would_reach": {"slope_over_the_undoped_band's": 1.01, "at_each_pair_of_k_points": [1.01, 1.01], "with_only_the_seven_nearest_put_down_to_the_array": 1.01, "with_the_array's_own_slowing": 1.01, "weight_kept_percent": 99, "on_the_dopant_percent": 2.1, "mostly_in_its_shell": "s", "on_the_replaced_atom_when_undoped_percent": 1.3}, "scattering_potential_for_electrons_eV_ang3": 24.0}, "LAK, a meta-GGA made for gaps and bonding": {"k_mesh": "4×4×4, shifted off Γ", "spin": "It was run without spin.", "outcome": "It gives no free carriers.", "undoped_gap_eV": 0.928, "gap_change_eV": -0.065, "conduction_edge": {"shift_eV": -0.026, "weight_kept_percent": 98, "on_the_dopant_percent": 2.6}, "valence_edge": {"shift_eV": 0.039, "weight_kept_percent": 96, "on_the_dopant_percent": 3.1}, "gap_between_the_cell's_filled_and_empty_bands_at_the_k_points_run_eV": 0.863, "next_valleys": [{"band": "conduction", "at": "0.33 of the way from Γ to Z", "from_the_edge_when_undoped_eV": 0.156, "change_eV": 0.024}], "conduction_band_at_the_level_that_one_electron_for_each_dopant_would_reach": {"slope_over_the_undoped_band's": 1.01, "at_each_pair_of_k_points": [1.01, 1.0], "with_only_the_seven_nearest_put_down_to_the_array": 1.01, "with_the_array's_own_slowing": 1.0, "weight_kept_percent": 99, "on_the_dopant_percent": 2.0, "mostly_in_its_shell": "s", "on_the_replaced_atom_when_undoped_percent": 1.3}, "scattering_potential_for_electrons_eV_ang3": 20.0}, "agreement": "The methods agree on the number of free carriers. At the undoped lattice the gap narrows in HSE06, r²SCAN, TASK and LAK."}, "run_times": ["PBEsol relaxation of a doped cell in VASP, 6 runs (64 atoms): 190 to 417 s each on 8 vCPUs (AMD EPYC, Intel Xeon).", "r²SCAN relaxation of a doped cell in VASP (64 atoms): 279 s on 16 vCPUs (AMD EPYC).", "r²SCAN relaxation of a doped cell in VASP, 2 runs (64 to 128 atoms): 713 to 1,079 s each on 32 vCPUs (AMD EPYC, Intel Xeon).", "r²SCAN stress of the doped cell in VASP (128 atoms): 2,712 s on 32 vCPUs (AMD EPYC).", "r²SCAN stress of the undoped cell in VASP (128 atoms): 2,917 s on 32 vCPUs (AMD EPYC).", "r²SCAN bands of the doped cell in VASP (128 atoms): 1,363 s on 32 vCPUs (AMD EPYC).", "r²SCAN bands of the undoped cell in VASP (128 atoms): 1,447 s on 32 vCPUs (AMD EPYC).", "TASK bands of the doped cell in VASP (128 atoms): 1,480 s on 32 vCPUs (AMD EPYC).", "TASK bands of the undoped cell in VASP (128 atoms): 2,123 s on 32 vCPUs (AMD EPYC).", "LAK bands of the doped cell in VASP (128 atoms): 1,878 s on 32 vCPUs (AMD EPYC).", "LAK bands of the undoped cell in VASP (128 atoms): 1,514 s on 32 vCPUs (AMD EPYC).", "HSE06 bands of the doped cell in VASP (128 atoms): 9,041 s on 32 vCPUs (AMD EPYC).", "HSE06 bands of the undoped cell in VASP (128 atoms): 10,335 s on 32 vCPUs (AMD EPYC)."]}